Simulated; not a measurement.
{"formula": "Y2Ni3PtGe4", "space_group": "P-4m2", "property": "electric field gradients and quadrupole couplings", "method": {"name": "r²SCAN", "program": "our DFT code", "known_error": "These runs use our DFT code's usual PAW data, as the ground state did."}, "notes": ["The gradients are for atoms at rest. Vzz is the tensor's principal value of largest size. A coupling is the size of eQVzz/h, for the isotope's tabulated quadrupole moment Q (Stone, IAEA, INDC(NDS)-0833, 2021). A site's number counts its element's sites in the structure's order.", "Spin–orbit coupling is left out, which can move the gradients at and beside Pt. In our tests it moved some heavy elements' by next to nothing, and Bi's in Bi₂Se₃ by over half.", "We haven't compared a gradient at Pt with measurement, so the known error doesn't cover it.", "The gradients are those of the magnetic state, whose order, uneven filling of the orbitals or slight distortion can give a site a gradient or an asymmetry that the structure's symmetry forbids. Where it makes a site's atoms differ, the largest is given. An NQR line leaves out the hyperfine field of that order, which would split it.", "The remaining notes are on the crystal's structure and ground state.", "r²SCAN can give a metal moments that are too large, or that the real one lacks, and can choose the wrong order."], "caution": "Some of these results are doubtful; see the notes after them.", "structure": {"cell": {"a": 4.068, "c": 9.845}, "sites": [["Y", "2g", 0, 0.5, 0.2558], ["Ni", "1a", 0, 0, 0], ["Ni", "2g", 0, 0.5, 0.6206], ["Pt", "1b", 0.5, 0.5, 0], ["Ge", "1c", 0.5, 0.5, 0.5], ["Ge", "1d", 0, 0, 0.5], ["Ge", "2g", 0, 0.5, 0.855]], "relaxed_in": "r²SCAN", "starting_structure": "a calculated one from the Alexandria database"}, "values": {"sites": {"Y": {"Vzz_1e21_V_per_m2": 1.75, "asymmetry": 0.16}, "Ni1": {"Vzz_1e21_V_per_m2": -5.02, "asymmetry": 0.0, "isotope": "61Ni", "quadrupole_coupling_size_MHz": 19.7, "highest_NQR_line_MHz": 9.84}, "Ni2": {"Vzz_1e21_V_per_m2": -1.08, "asymmetry": 0.21, "isotope": "61Ni", "quadrupole_coupling_size_MHz": 4.24, "highest_NQR_line_MHz": 2.14}, "Pt": {"Vzz_1e21_V_per_m2": -8.36, "asymmetry": 0.0, "Vzz_axis": "along c"}, "Ge1": {"Vzz_1e21_V_per_m2": -8.07, "asymmetry": 0.0, "isotope": "73Ge", "quadrupole_coupling_size_MHz": 38.3, "highest_NQR_line_MHz": 6.38}, "Ge2": {"Vzz_1e21_V_per_m2": -8.18, "asymmetry": 0.0, "isotope": "73Ge", "quadrupole_coupling_size_MHz": 38.8, "highest_NQR_line_MHz": 6.46}, "Ge3": {"Vzz_1e21_V_per_m2": -2.08, "asymmetry": 0.49, "isotope": "73Ge", "quadrupole_coupling_size_MHz": 9.85, "highest_NQR_line_MHz": 1.61}}}, "ground_state": {"method": "r²SCAN", "program": "our DFT code", "energy_above_hull_meV_per_atom": 3, "magnetic_order": "ferromagnetic", "kind_of_order_is_decided_in_this_method": false}, "notes_on_the_results": {"notes": ["By Löwdin's projections in our DFT code, Pt's d orbitals hold 8.97 electrons, and dxy + dx²−y² − (dxz + dyz)/2 − dz² is −0.02, with z along the axis of Vzz. These counts move charge from anions to cations, so they compare only between sites with like neighbours, and to about 0.03 electron. A positive imbalance makes Vzz more positive, but uneven p orbitals, which aren't counted, often outweigh it.", "The gradient at Pt is what is left of large parts that cancel.", "The gradient at Ni1 and Ni2 is less sure than the known error says. In our repeats of gradients over 0.3 × 10²¹ V/m² that passed our other checks, our DFT code's and VASP's sizes differed by over a quarter at 17 of 48 sites of Ni, against 4% of the sites of most other elements.", "At Y, Ni1, Ni2, Ge1, Ge2 and Ge3, a coarser mesh of k-points may change the gradient by up to a quarter, or by 0.04 × 10²¹ V/m² where it is small.", "The remaining notes are on the crystal's structure and ground state.", "The magnetic order is undecided, since the lowest states are too close to rank with confidence."]}, "run_times": {"this_property": ["Our DFT code, r²SCAN single point with electric field gradients (10 atoms, 2,352 k-points, spin-polarised): 2.9 min on 16 vCPUs (Intel Xeon).", "Our DFT code, r²SCAN single point with electric field gradients on a coarser k-mesh as a check (10 atoms, 1,152 k-points, spin-polarised): 3.3 min on 4 vCPUs (Intel Xeon).", "Our DFT code, r²SCAN single point (10 atoms, 576 k-points, spin-polarised): 53 s on 16 vCPUs (AMD EPYC).", "Together these used 73 vCPU-minutes."]}}